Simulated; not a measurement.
{"property": "core-level binding energies and their shifts (XPS)", "surface": "hydroxylated bixbyite Y₂O₃(111), with 3.1 bridging OH per nm²", "species": "HfCl4 (hafnium tetrachloride), after a reaction on the surface. It is split into Cl3Hf (bonded to the surface's O and Y) and Cl (bonded to the surface's Y). Within the adsorbate 1 Hf–Cl bond opened.", "structure_from": "r²SCAN+rVV10 in our DFT code relaxed it, after a search with a learned potential. That search was for the whole adsorbate and met this product on the way, so other products may lie lower, and the barrier to it wasn't calculated. In that functional it lies at -5.45 eV from the clean slab and the free adsorbate.", "series": ["Core levels of the products of the adsorption of compounds of Hf on hydroxylated bixbyite Y₂O₃(111), with 3.1 bridging OH per nm², changing the ligands", "Core levels of the products of the adsorption of the compounds MCl4 on hydroxylated bixbyite Y₂O₃(111), with 3.1 bridging OH per nm², changing the central atom M", "Core levels of the products of the adsorption of HfCl4 on hydroxylated crystalline oxides, changing the oxide", "Core levels of the products of the adsorption of HfCl4 on bixbyite Y₂O₃(111), changing how the surface is ended"], "slab": "The slab was cut from the bulk crystal, with 3 trilayers, of which the lowest is held. Water was split on it, at places that were sought with the learned potential PET-MAD and ranked in r²SCAN+rVV10. Its back has the same ending, which is held too. Here its cell has 12 H, 78 O, 48 Y, Hf and 4 Cl in all, on 1.94 nm², which makes 0.52 of the added species per nm².", "definition": "A binding energy is the energy that takes one electron out of that atom's core shell, with the other electrons relaxed and the nuclei held, as in the main line of an X-ray photoelectron spectrum (XPS). It counts from the clean face's vacuum level, with the substrate's own lines held where they are on the clean face, as spectra are aligned in practice. A measured spectrum counts from the sample's Fermi level, and so lies several eV lower, so it's the distances between the lines here, the substrate's included, that compare with one. A shift is this line less the other, so that a positive one is a higher binding energy. Its initial-state part is the change in the depth of the shell's Kohn–Sham level without a hole, and its final-state part is the rest, which is negative where the hole is better screened. Satellites, multiplets and vibrations are left out.", "method": "Plane-wave PAW DFT in VASP 6.6.1, in r²SCAN, HSE06 and PBEsol, all on that one structure, with a cutoff of 450 eV, real-space projectors, Gaussian smearing of 0.05 eV, the Γ point, and the Coulomb kernel cut off across the vacuum. The PAW files are H, O, Y_sv, Hf_sv_GW and Cl_GW. Each energy is the difference of two self-consistent total energies, with and without the hole (ΔSCF). The hole is spherical and has no spin, and the rest of the core is frozen. The runs have no spin. The electron leaves the slab. Our own classical correction turns the thin slab, with a hole in every cell, into a thick solid with one hole. It treats the hole as a charge in a layered dielectric (after Komsa and Pasquarello, Phys. Rev. Lett. 110, 095505, 2013), whose permittivity is the slab's own answer to a field in r²SCAN. With a hole the bands' fillings are held, with few or no empty bands, so VASP's warnings of too few bands and of their order are expected. The energy is minimised until a step gains under 3 meV, or for at most 16 steps (twice, if those still gain over 30), in PBEsol from the ground state's orbitals, and then in each other functional from the last one's. That aims at the state which grows out of the ground state, though where the hole pulls an empty level down, electrons can drift into it. Charges are Bader's, from critic2, and count the hole's own. They're only a rough guide to a shift, since a hole makes its atom's basin swell, and the border between two atoms of one element moves easily. So a species' gain of Bader electrons overstates what the hole draws from the slab, most of all where its atom is bonded to the surface. A bond here is a distance within about 0.4 Å of the sum of two covalent radii.", "scale": "The calculation gives only differences, so each functional is made to match one measured line of each element, which no shift depends on: Hf 4f7/2 at 14.2 eV from the Fermi level in hafnium (as given by the X-Ray Data Booklet), with HSE06 made to match r²SCAN on HfCl4 gas instead; Cl 2p3/2 at 207.39 eV in HCl gas (as given by Beach, 1985); Y 3d5/2 at 155.8 eV from the Fermi level in yttrium (as given by the X-Ray Data Booklet), with HSE06 made to match r²SCAN on YCp3 gas instead; O 1s at 539.9 eV in H2O gas (as given by Ozaki et al., 2016). ", "known_errors": "Our lab check was on OH, water and small molecules on oxides, half of them on TiO₂. r²SCAN missed 14 measured shifts between two lines of one element in one sample by 0.30 eV on average, or 11% of their mean size (HSE06 by 0.31 eV and PBEsol by 0.29 eV), and by 1.1 at most, and had the right sign in 14 of the 14 of 0.2 eV or more. It missed 4 distances between lines of unlike elements by 0.34 eV on average, or 0.16% (HSE06 by 0.26 eV and PBEsol by 0.53 eV), and by 0.5 at most. That met our own marks. It had no case like this one, with such a species on this sort of substrate, so these values' errors may be larger. A transition metal's own line in a compound is less sure: r²SCAN missed 6 measured shifts of Ti, Cr, Fe and Co between gases by 0.45 eV on average, or 18% (HSE06 by 0.30 eV). The scale of Hf and Y is set in a metallic crystal, and carries over to other materials less well. On such scales r²SCAN's binding energies of gases were off from measurements by -0.1 to +0.1 eV for Sn, -1.2 to -0.3 eV for Ti, -1.1 to -0.3 eV for Cr, +0.3 to +0.4 eV for Fe and +0.2 to +0.9 eV for Co (at most 0.3%), and no other element was tested. A distance between such a line and another element's has that error too, and shifts between like compounds should be surer. On the molecules by which we chose the PAW files, r²SCAN's shifts differed on average from those of all-electron PySCF, whose whole core relaxes, by 0.04 eV for Hf (2%; 3 molecules; 0.25 eV in the final-state part alone), 0.09 eV for Cl (3%; 7 molecules; 0.03 eV in the final-state part alone), 0.01 eV for Y (1%; 3 molecules; 0.03 eV in the final-state part alone) and 0.03 eV for O (2%; 8 molecules; 0.05 eV in the final-state part alone). In tests on a few insulators and semiconductors, a line moved by 0.03 eV on average and 0.16 at most with the holes twice as far apart, at the same coverage (21 holes, in PBEsol); by 0.03 eV on average and 0.10 at most with a thicker slab (9 holes, in PBEsol); by 0.01 eV on average and 0.08 at most with a finer k-mesh (15 holes, in PBEsol); by 0.03 eV on average and 0.13 at most with a cutoff of 600 eV and exact projectors (9 holes, in r²SCAN). Between our thin slabs of one compound, the distance of the substrate's own lines from each other varies by up to about 0.4 eV (0.7 in SrTiO₃). No shift of a surface species from a free molecule was checked against measurements, and such a one also has the error of the face's vacuum level. The lines are for this coverage, and include the field of the species in the other cells. In three PBEsol tests outside metals, a quarter of the coverage moved a line by 0.14 to 0.37 eV, or 14 to 27% of the species' change to the vacuum level. A line also depends on its structure: bonds 0.02 Å shorter moved one molecule's Hf 4f by 0.22 eV.", "substrate": {"about": "Its own lines are of a hole on one atom near the clean slab's middle, which is only 4 Å under its outermost atoms, moved by their initial-state shifts to the mean of that element's atoms there.", "binding_energy_eV": {"Y 3d5/2": {"r²SCAN": 159.92, "HSE06": 160.01, "PBEsol": 159.85}, "O 1s": {"r²SCAN": 532.89, "HSE06": 532.81, "PBEsol": 533.15}}, "standard_deviation_of_those_atoms'_levels_in_r²SCAN_eV": {"Y": 0.16, "O": 0.09}, "electronic_permittivity_in_the_slab's_middle_in_r²SCAN": 3.8, "change_of_the_vacuum_level_from_the_clean_face's_in_r²SCAN_eV": 1.46}, "lines": [{"line": "Hf 4f7/2", "atom": "Hf1", "which_is": "Hf in Cl3Hf, bonded to 3 Cl, and to 3 O of the surface", "atoms_like_it_with_itself": 1, "bond_lengths_ang": {"Cl": [2.48, 2.51, 2.54], "surface O": [2.03, 2.06, 2.12]}, "height_over_the_clean_face's_outermost_heavy_atom_ang": 0.6, "binding_energy_eV": {"r²SCAN": 20.24, "HSE06": 20.22, "PBEsol": 19.87}, "shifts": [{"from": "free HfCl4's Hf bonded to 4 Cl", "eV": {"r²SCAN": -4.03, "HSE06": -4.05, "PBEsol": -4.02}, "initial-state_part_in_r²SCAN_eV": -2.9, "final-state_part_in_r²SCAN_eV": -1.13}], "in_r²SCAN": {"bader_charge_without_and_with_the_hole_e": [2.49, 2.56], "species'_gain_of_bader_electrons_with_the_hole": 0.55, "correction_for_the_hole's_images_already_included_eV": 1.82}}, {"line": "Cl 2p3/2", "atom": "Cl2", "which_is": "Cl, bonded to 3 Y of the surface", "atoms_like_it_with_itself": 1, "bond_lengths_ang": {"surface Y": [2.92, 2.93, 3.04]}, "height_over_the_clean_face's_outermost_heavy_atom_ang": 0.4, "binding_energy_eV": {"r²SCAN": 202.03, "HSE06": 201.98, "PBEsol": 202.09}, "shifts": [{"from": "free HfCl4's Cl bonded to Hf", "eV": {"r²SCAN": -4.1, "HSE06": -4.17, "PBEsol": -4.04}, "initial-state_part_in_r²SCAN_eV": -2.98, "final-state_part_in_r²SCAN_eV": -1.12}], "in_r²SCAN": {"bader_charge_without_and_with_the_hole_e": [-0.82, -0.01], "species'_gain_of_bader_electrons_with_the_hole": 0.16, "correction_for_the_hole's_images_already_included_eV": 1.79}}, {"line": "Cl 2p3/2", "atom": "Cl3", "which_is": "Cl in Cl3Hf, bonded to Hf, and to Y of the surface", "atoms_like_it_with_itself": 2, "bond_lengths_ang": {"Hf": [2.54], "surface Y": [2.9]}, "height_over_the_clean_face's_outermost_heavy_atom_ang": 1.7, "binding_energy_eV": {"r²SCAN": 202.14, "HSE06": 202.14, "PBEsol": 202.16}, "shifts": [{"from": "free HfCl4's Cl bonded to Hf", "eV": {"r²SCAN": -3.99, "HSE06": -4.01, "PBEsol": -3.98}, "initial-state_part_in_r²SCAN_eV": -2.96, "final-state_part_in_r²SCAN_eV": -1.03}], "in_r²SCAN": {"bader_charge_without_and_with_the_hole_e": [-0.75, 0.02], "species'_gain_of_bader_electrons_with_the_hole": 0.22, "range_of_the_like_atoms'_initial-state_shifts_from_this_one_eV": [0.0, 0.15], "correction_for_the_hole's_images_already_included_eV": 1.92}}, {"line": "Cl 2p3/2", "atom": "Cl4", "which_is": "Cl in Cl3Hf, bonded to Hf", "atoms_like_it_with_itself": 1, "bond_lengths_ang": {"Hf": [2.48]}, "hydrogen_bonds": ["accepted from O, 2.33 Å from the H"], "height_over_the_clean_face's_outermost_heavy_atom_ang": 2.1, "binding_energy_eV": {"r²SCAN": 202.21, "HSE06": 202.2, "PBEsol": 202.25}, "shifts": [{"from": "free HfCl4's Cl bonded to Hf", "eV": {"r²SCAN": -3.92, "HSE06": -3.95, "PBEsol": -3.89}, "initial-state_part_in_r²SCAN_eV": -2.91, "final-state_part_in_r²SCAN_eV": -1.01}], "in_r²SCAN": {"bader_charge_without_and_with_the_hole_e": [-0.73, 0.04], "species'_gain_of_bader_electrons_with_the_hole": 0.23, "correction_for_the_hole's_images_already_included_eV": 1.96}}, {"line": "Y 3d5/2", "atom": "Y5", "which_is": "surface Y bonded to 6 O, and to Cl of the species", "atoms_like_it_with_itself": 4, "bond_lengths_ang": {"O": [2.23, 2.29, 2.29, 2.32, 2.39, 2.51], "species Cl": [3.04]}, "height_over_the_clean_face's_outermost_heavy_atom_ang": -1.5, "binding_energy_eV": {"r²SCAN": 160.36, "HSE06": 160.45, "PBEsol": 160.25}, "shifts": [{"from": "the substrate's own line", "eV": {"r²SCAN": 0.44, "HSE06": 0.44, "PBEsol": 0.4}, "initial-state_part_in_r²SCAN_eV": 0.44, "final-state_part_in_r²SCAN_eV": 0.0}], "in_r²SCAN": {"bader_charge_without_and_with_the_hole_e": [2.23, 2.54], "range_of_the_like_atoms'_initial-state_shifts_from_this_one_eV": [-0.11, 0.39], "correction_for_the_hole's_images_already_included_eV": 1.66}}, {"line": "O 1s", "atom": "O6", "which_is": "surface O bonded to 3 Y, and to Hf of the species", "atoms_like_it_with_itself": 3, "bond_lengths_ang": {"Y": [2.29, 2.31, 2.55], "species Hf": [2.06]}, "height_over_the_clean_face's_outermost_heavy_atom_ang": -0.6, "binding_energy_eV": {"r²SCAN": 533.58, "HSE06": 533.55, "PBEsol": 533.75}, "shifts": [{"from": "the substrate's own line", "eV": {"r²SCAN": 0.69, "HSE06": 0.75, "PBEsol": 0.6}, "initial-state_part_in_r²SCAN_eV": 0.56, "final-state_part_in_r²SCAN_eV": 0.13}], "in_r²SCAN": {"bader_charge_without_and_with_the_hole_e": [-1.4, -0.84], "range_of_the_like_atoms'_initial-state_shifts_from_this_one_eV": [-0.18, 0.0], "correction_for_the_hole's_images_already_included_eV": 1.76}}, {"line": "Y 3d5/2", "atom": "Y7", "which_is": "surface Y bonded to 5 O, and to Cl of the species", "atoms_like_it_with_itself": 1, "bond_lengths_ang": {"O": [2.14, 2.17, 2.25, 2.31, 2.33], "species Cl": [2.9]}, "height_over_the_clean_face's_outermost_heavy_atom_ang": -1.2, "binding_energy_eV": {"r²SCAN": 160.06, "HSE06": 160.17, "PBEsol": 159.94}, "shifts": [{"from": "the substrate's own line", "eV": {"r²SCAN": 0.14, "HSE06": 0.16, "PBEsol": 0.09}, "initial-state_part_in_r²SCAN_eV": 0.16, "final-state_part_in_r²SCAN_eV": -0.02}], "in_r²SCAN": {"bader_charge_without_and_with_the_hole_e": [2.16, 2.46], "correction_for_the_hole's_images_already_included_eV": 1.7}}], "agreement_of_the_functionals": {"shifts_whose_sign_they_agree_on": 6, "shifts_whose_sign_they_disagree_on": 0, "other_shifts_within_0.1_eV_of_zero_in_one_or_more": 1, "their_mean_span": "0.07 eV, or 3% of the shifts' mean size"}, "clean_face's_top_atoms'_binding_energies_in_r²SCAN_eV": ["O bonded to H and 3 Y, 0.0 Å deep: 535.30", "O bonded to H and 3 Y, 0.1 Å deep: 535.96", "Y bonded to 6 O, 1.6 Å deep: 160.32", "O bonded to 3 Y, 0.6 Å deep: 532.53", "Y bonded to 5 O, 1.2 Å deep: 160.03", "O bonded to 4 Y, 1.8 Å deep: 532.79"], "structure": {"about": "In Å, with z along the outward normal. The atoms with lines are numbered, and the rest of the species and the slab's nearest atoms follow.", "cell_ang": [[14.966, 0.0, 0.0], [-7.483, 12.961, 0.0], [0.0, 0.0, 22.0]], "atoms": ["Hf1 0.00 0.00 0.00", "Cl2 1.92 -5.42 -0.22", "Cl3 -0.08 2.32 1.05", "Cl4 -1.72 -1.02 1.46", "Y5 4.07 -4.39 -2.09", "O6 -1.47 0.78 -1.21", "Y7 -0.09 2.52 -1.85", "Cl 1.98 -1.01 1.16", "O 0.00 -1.58 -1.27", "O 1.47 0.90 -1.24", "O 0.20 4.62 -1.57", "O 0.31 2.20 -3.95", "O 5.96 -5.41 -1.49", "O -2.05 3.18 -2.72", "O 2.09 -3.33 -2.55", "O 3.66 -6.59 -2.57", "Y -2.01 -1.19 -2.25", "O 3.91 -4.49 -4.40", "H -3.39 -1.82 0.05", "O 5.74 -2.85 -2.83", "H 3.82 -2.27 0.15", "O 4.12 -2.26 -0.77", "Y -3.60 2.08 -1.72", "Y 0.05 -4.17 -2.10", "Y 1.76 -7.67 -2.09", "O -3.81 0.08 -2.95", "Y 2.21 -1.25 -1.92", "O 0.03 -6.25 -2.58", "O -3.75 -2.04 -0.83", "Y -1.89 5.44 -1.93", "Y -1.54 3.39 -4.86", "Y 5.69 -3.24 -5.00"]}, "run_times": ["the ground state of a slab in VASP, in PBEsol and then r²SCAN and then HSE06, with its answer to a field (143 atoms): 7,019 s on 16 vCPUs (Intel Xeon).", "a core hole of a slab in VASP, in PBEsol and then r²SCAN and then HSE06, 7 runs (143 atoms): 2,810 to 3,942 s each on 16 vCPUs (AMD EPYC, Intel Xeon)."]}